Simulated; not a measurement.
{"material": "amorphous Zr₅₉Ti₃₁Ta₁₀ oxide", "family": "amorphous high-κ oxides", "design": {"base": "Zr", "second": "Ti", "second_percent": 31, "third": "Ta", "third_percent": 10, "fourth": null, "fourth_percent": 0, "nitrogen": 0}, "nominal_atomic_percent": {"O": 67.21, "Ta": 3.28, "Ti": 10.16, "Zr": 19.34}, "method": "One cell of this glass, which learned potentials quenched from the melt and DFT then relaxed. One cell's values scatter about the glass's. Springs kept the hot anions from pairing. So fast a quench leaves more disorder than a real glass has, and the composition may really crystallise or unmix. VASP then calculated the cells in r²SCAN+rVV10 at one k-point, without spin. A cell counts as relaxed if no force is over 0.15 eV/Å. A learned potential proposes how the ions follow a strain or a field, and directions in which it slides are pinned. That can leave one cell's modulus a fifth too high. The moduli are Voigt's averages, an upper bound. Neighbours are counted within 1.32 times the cation's usual distance to its three nearest anions, and their means are over the cations. The mean bond length averages each kind of bond's median. The formation energy is from the elements' crystals and molecules, whose runs had their own cutoff and k-meshes, with no correction. The electrons' responses are plain r²SCAN's. The spectrum is of independent electrons on a finer mesh, with the empty bands raised by HSE06's shift. Tauc's line is fitted where α is 30,000 to 200,000 per cm, and no gap is given where it ends well below the cells' lowest transitions. The index is at 633 nm, from ε∞ in a finite field, with that spectrum's dispersion.", "check_against_measurements": {"summary": "Against measurements on dense films and bulk glasses of oxides and oxynitrides, this method's mean error, and its root-mean-square error in a change, were: density 1% low and 5% (45 cases); Young's modulus 18% low and 21% (29 cases); index 1% high and 3% (34 cases); dielectric constant κ 3% low and 37% (76 cases); Tauc gap 13% low and 23% (31 cases, and 1 with no value). Over amorphous materials of all sorts, they were 1% high and 2% for 50 bond lengths, and 1% high and 13% for 53 coordination numbers. No formation energy or thermal conductivity was compared.", "properties": {"density": {"bar": "met", "least_change_taken_as_resolved": "12%"}, "Young's modulus": {"bar": "missed, with an error in a change of 21% (23% among films), against a bar of 11% and 64% for predicting no change", "least_change_taken_as_resolved": "26%"}, "refractive index": {"bar": "missed, with an error in a change of 4.1% among films, against a bar of 3.5% and 19% for predicting no change", "least_change_taken_as_resolved": "7%"}, "dielectric constant κ": {"bar": "missed, with an error in a change of 37% (45% among films), against a bar of 15% and 90% for predicting no change", "least_change_taken_as_resolved": "57%"}, "Tauc gap": {"bar": "missed, with an error in a change of 23%, against a bar of 9% and 39% for predicting no change", "least_change_taken_as_resolved": "26%"}, "mean bond length": {"bar": "missed, with an error in a change of 2.7% among films, against a bar of 2% and 22% for predicting no change", "least_change_taken_as_resolved": "4%"}, "mean coordination number": {"bar": "missed, with an error in a change of 13% (15% among films), against a bar of 10% and 69% for predicting no change", "least_change_taken_as_resolved": "17%"}}}, "known_limit": "In the comparison with measurements, five of nine films with much La or Zr had a calculated κ of 1.6 to 1.8 times the measured one, though two of LaLuO₃ had a third too little. So a rise in κ that comes from adding either may not be real.", "atoms_in_the_cell": {"O": 67, "Ta": 2, "Ti": 11, "Zr": 20}, "density_g_per_cm3": 5.277, "youngs_modulus_gpa": 131.537, "mean_coordination": 6.364, "mean_bond_length_angstrom": 2.071, "formation_energy_ev_per_atom": -3.494, "static_dielectric_constant": 25.558, "refractive_index": 2.275, "tauc_gap_ev": 4.312, "bulk_modulus_gpa": 123.06, "shear_modulus_gpa": 49.755, "electronic_dielectric_constant": 4.953, "hse06_gap_between_levels_at_gamma_ev": 4.341, "failures": [], "structure_from_the_learned_potential": {"cubic_cell_side_angstrom": 10.599, "positions_angstrom": {"O": [[0.876, 3.724, 5.062], [10.426, 1.728, 7.405], [3.612, 5.771, 2.385], [8.347, 2.715, 0.32], [5.684, 9.714, 2.259], [4.81, 5.865, 6.096], [4.543, 1.73, 2.786], [5.349, 4.743, 0.372], [10.222, 3.976, 2.579], [4.685, 7.413, 0.831], [8.146, 9.952, 6.986], [1.989, 7.258, 10.497], [10.596, 6.755, 5.734], [7.824, 6.78, 1.133], [1.198, 1.038, 5.407], [2.18, 9.668, 4.189], [9.795, 1.18, 2.772], [7.625, 6.123, 6.042], [4.398, 10.154, 7.223], [3.045, 2.288, 0.074], [7.7, 5.006, 9.9], [3.598, 2.117, 5.427], [3.073, 4.06, 7.108], [10.013, 8.753, 7.937], [10.395, 3.918, 0.051], [9.017, 4.363, 4.93], [1.579, 9.924, 9.608], [0.618, 9.821, 1.806], [4.984, 2.618, 8.748], [5.62, 2.364, 0.793], [2.849, 1.466, 7.882], [7.323, 4.323, 2.485], [8.976, 6.322, 3.361], [10.395, 6.209, 0.917], [2.321, 5.792, 4.808], [5.805, 8.389, 6.196], [1.187, 3.418, 8.718], [0.373, 1.52, 0.291], [9.311, 8.867, 0.075], [7.242, 9.712, 4.71], [1.788, 1.541, 2.472], [7.708, 7.287, 8.3], [3.133, 4.968, 9.416], [8.933, 1.317, 5.418], [2.032, 4.168, 1.357], [7.805, 2.622, 8.272], [0.984, 7.271, 3.147], [6.33, 1.543, 6.106], [7.29, 0.3, 0.629], [6.4, 0.119, 8.447], [8.583, 9.514, 2.501], [9.423, 4.318, 7.52], [7.019, 1.469, 3.427], [4.859, 10.522, 4.785], [3.213, 9.369, 1.5], [1.54, 9.352, 6.682], [6.069, 6.622, 3.847], [5.261, 6.275, 8.505], [2.552, 7.133, 7.277], [4.234, 10.544, 10.191], [10.128, 9.809, 4.606], [9.197, 0.504, 9.39], [6.398, 8.612, 10.07], [6.605, 3.727, 5.123], [3.732, 7.759, 4.15], [4.607, 3.995, 3.707], [0.278, 6.381, 8.695]], "Ta": [[5.246, 2.238, 4.52], [7.46, 5.247, 4.075]], "Ti": [[6.2, 1.005, 1.873], [6.255, 6.859, 6.98], [3.635, 5.697, 7.608], [4.675, 0.739, 8.6], [4.045, 5.796, 4.221], [0.729, 2.9, 1.627], [3.076, 3.082, 8.987], [6.355, 10.324, 6.466], [5.047, 9.156, 0.622], [8.541, 0.206, 3.921], [0.842, 0.188, 3.428]], "Zr": [[9.361, 0.215, 0.887], [2.235, 0.328, 0.542], [4.131, 3.696, 1.629], [6.331, 6.521, 10.337], [5.632, 8.675, 4.035], [8.091, 9.405, 9.007], [3.055, 0.144, 5.796], [1.27, 8.275, 8.584], [9.5, 7.799, 1.844], [0.168, 5.288, 4.149], [6.66, 3.247, 9.892], [8.186, 2.948, 6.281], [9.755, 2.526, 9.188], [9.349, 6.273, 7.321], [2.64, 7.473, 1.767], [8.809, 4.809, 1.124], [1.189, 5.303, 10.127], [1.76, 7.803, 5.132], [1.503, 2.762, 6.57], [10.18, 10.466, 6.562]]}}, "structure_relaxed_by_dft": {"cubic_cell_side_angstrom": 10.6, "positions_angstrom": {"O": [[0.9, 3.699, 5.033], [10.419, 1.735, 7.399], [3.6, 5.769, 2.394], [8.354, 2.707, 0.321], [5.691, 9.706, 2.261], [4.809, 5.87, 6.092], [4.533, 1.732, 2.783], [5.338, 4.747, 0.359], [10.21, 3.983, 2.574], [4.68, 7.412, 0.846], [8.153, 9.961, 6.99], [1.993, 7.255, 10.505], [10.593, 6.751, 5.732], [7.832, 6.791, 1.117], [1.199, 1.039, 5.414], [2.174, 9.675, 4.18], [9.791, 1.183, 2.766], [7.621, 6.1, 6.05], [4.399, 10.159, 7.225], [3.056, 2.293, 0.071], [7.704, 5.007, 9.901], [3.611, 2.116, 5.442], [3.07, 4.061, 7.108], [10.011, 8.744, 7.938], [10.392, 3.92, 0.059], [9.025, 4.363, 4.926], [1.601, 9.924, 9.604], [0.619, 9.822, 1.805], [4.985, 2.616, 8.747], [5.623, 2.372, 0.792], [2.854, 1.467, 7.884], [7.304, 4.331, 2.477], [8.971, 6.308, 3.338], [10.409, 6.21, 0.916], [2.314, 5.792, 4.819], [5.813, 8.393, 6.191], [1.192, 3.405, 8.735], [0.379, 1.521, 0.289], [9.31, 8.871, 0.077], [7.232, 9.735, 4.708], [1.785, 1.541, 2.476], [7.705, 7.294, 8.291], [3.135, 4.967, 9.417], [8.94, 1.312, 5.412], [2.023, 4.159, 1.357], [7.806, 2.624, 8.272], [0.978, 7.276, 3.15], [6.329, 1.531, 6.101], [7.289, 0.302, 0.638], [6.4, 0.113, 8.451], [8.59, 9.516, 2.504], [9.446, 4.316, 7.515], [7.012, 1.47, 3.425], [4.846, 10.519, 4.778], [3.211, 9.377, 1.496], [1.54, 9.348, 6.677], [6.069, 6.621, 3.847], [5.27, 6.262, 8.501], [2.562, 7.136, 7.282], [4.258, 10.574, 10.216], [10.128, 9.811, 4.607], [9.201, 0.5, 9.388], [6.381, 8.609, 10.063], [6.615, 3.713, 5.114], [3.722, 7.76, 4.149], [4.599, 3.996, 3.719], [0.289, 6.374, 8.688]], "Ta": [[5.247, 2.239, 4.517], [7.46, 5.251, 4.075]], "Ti": [[6.185, 1.011, 1.872], [6.257, 6.861, 6.979], [3.641, 5.699, 7.603], [4.67, 0.745, 8.604], [4.036, 5.79, 4.222], [0.715, 2.893, 1.638], [3.081, 3.093, 8.993], [6.353, 10.327, 6.474], [5.048, 9.155, 0.625], [8.538, 0.205, 3.913], [0.845, 0.187, 3.432]], "Zr": [[9.356, 0.219, 0.878], [2.238, 0.336, 0.541], [4.132, 3.705, 1.626], [6.325, 6.516, 10.345], [5.623, 8.677, 4.035], [8.083, 9.401, 9.008], [3.053, 0.142, 5.804], [1.27, 8.275, 8.588], [9.522, 7.807, 1.845], [0.174, 5.276, 4.157], [6.671, 3.239, 9.891], [8.206, 2.947, 6.285], [9.765, 2.526, 9.193], [9.353, 6.283, 7.329], [2.642, 7.48, 1.775], [8.805, 4.822, 1.133], [1.186, 5.302, 10.134], [1.744, 7.809, 5.131], [1.503, 2.764, 6.576], [10.176, 10.468, 6.565]]}}, "run_times": ["melt and quench on the learned potential PET-MAD-S 1.6 (with VASP's single points, to correct its pressure), 6 runs (100 to 104 atoms): 6,775 to 10,034 s each on 4 vCPUs (AMD EPYC).", "r²SCAN+rVV10 relaxation in VASP, 6 runs (100 to 104 atoms): 358 to 2,005 s each on 16 vCPUs (AMD EPYC, Intel Xeon).", "r²SCAN response to a field in VASP, 4 runs (100 to 104 atoms): 1,568 to 3,966 s each on 16 vCPUs (AMD EPYC).", "r²SCAN+rVV10 force constants in VASP, 4 runs (100 to 104 atoms): 553 to 1,388 s each on 16 vCPUs (AMD EPYC, Intel Xeon).", "r²SCAN+rVV10 elastic constants in VASP, 6 runs (100 to 104 atoms): 1,004 to 1,915 s each on 16 vCPUs (AMD EPYC).", "HSE06 levels in VASP, 4 runs (100 to 104 atoms): 262 to 426 s each on 16 vCPUs (AMD EPYC, Intel Xeon).", "r²SCAN optical spectrum in VASP, 4 runs (100 to 104 atoms): 887 to 1,402 s each on 16 vCPUs (AMD EPYC)."]}